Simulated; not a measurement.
{"formula": "Ti3NbAl2C2", "space_group": "P3m1", "property": "surface energy and work function", "of": {"face": "(0 0 0 1)", "terminations": ["Ti, with C at 1.15 Å, Ti at 2.30 Å, Al at 4.57 Å and Nb at 6.84 Å beneath it as cut", "Al, with Ti at 2.29 Å, C at 3.41 Å and Nb at 4.71 Å beneath it as cut"]}, "method": {"name": "r²SCAN on a slab", "program": "dft", "known_error": "In our r²SCAN tests, work functions were 0.2 eV too low on average and up to 0.7 (37 faces of 16 crystals), and five elements' mean surface energies within 21% of measurement; compounds' are untested."}, "notes": ["The surface stress is rough: in our test on one face of a metal, it went from 0.8 to 1.9 N/m with the mesh and the thickness.", "The cut breaks 37.0 Ti–Al (2.88 Å) bonds per nm², for the two new faces together.", "The slab's two sides differ, so its energy and stress are their means, and any pair of numbers is in the order of the terminations.", "The slab is bare and stoichiometric. A learned potential (PET-OMat) chose its cut and starting positions, from which r²SCAN relaxed it, with its middle held. A reconstruction may have been missed, and no other thickness was tried."], "values": {"mean_surface_energy_J_per_m2": 2.2, "work_function_eV": [4.74, 4.16], "mean_tensile_surface_stress_averaged_over_directions_N_per_m": 1.9, "outer_atoms_move_out_from_slab_middle_A": [{"Ti": -0.02}, {"Al": -0.04}]}, "structure": {"cell": {"a": 3.059, "c": 13.828}, "sites": [["Ti", "1a", 0, 0, 0], ["Ti", "1a", 0, 0, 0.3298], ["Ti", "1b", "1/3", "2/3", 0.4962], ["Nb", "1b", "1/3", "2/3", 0.8247], ["Al", "1a", 0, 0, 0.66], ["Al", "1b", "1/3", "2/3", 0.1653], ["C", "1c", "2/3", "1/3", 0.4126], ["C", "1c", "2/3", "1/3", 0.9184]], "relaxed_in": "r²SCAN", "starting_structure": "a calculated one from the Materials Project", "slab": {"atoms": 8, "thickness_A": 13.8, "surface_cell": {"a": 3.06, "b": 3.06, "gamma": 120.0}}}, "ground_state": {"method": "r²SCAN", "program": "dft", "energy_above_hull_meV_per_atom": 7, "magnetic_order": "none"}, "notes_on_the_results": {"notes": ["Another cut of this face gives 2.15 J/m², as the mean of its two sides."]}, "run_times": {"this_property": ["The learned potential PET-OMat, first guess at the structure, which DFT may not use (8 atoms): 8 s on 4 vCPUs (Intel Xeon).", "The learned potential PET-OMat, screening and relaxations of candidate slabs, 3 runs (at most 112 atoms): from 62 s (1 face) to 4.4 min (14 faces) on 16 vCPUs (AMD EPYC), summing to 7.1 min.", "r²SCAN relaxation in a fixed cell, 3 runs (cell with vacuum): from 24 s (8 atoms, 144 k-points, 4 steps) to 14 min (32 atoms, 36 k-points, 5 steps) on 4 vCPUs, summing to 15 min.", "r²SCAN relaxation in a fixed cell (32 atoms, 36 k-points, cell with vacuum, 5 steps): 5 s on one H100 GPU.", "r²SCAN single point, 7 runs: from 13 s (8 atoms, 324 k-points, cell with vacuum) to 3.9 min (32 atoms, 72 k-points, cell with vacuum) on 4 vCPUs, summing to 12 min.", "r²SCAN relaxation in a fixed cell (64 atoms, 18 k-points, cell with vacuum, 6 steps): 2.8 min on 16 vCPUs (Intel Xeon).", "r²SCAN single point, 2 runs: 37 s (16 atoms, 900 k-points) and 1.8 min (64 atoms, 36 k-points, cell with vacuum) on 16 vCPUs.", "Together these used 5.1 vCPU-hours and 5 s of an H100.", "These runs were for 5 cuts of its faces together."]}}